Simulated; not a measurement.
{"formula": "CuFe3(PO4)4", "space_group": "Pm", "property": "band gap", "method": {"name": "HSE06, without phonons or spin–orbit coupling", "program": "dft", "known_error": "In our tests on 44 magnetic insulators of 3d metals, HSE06 missed the measured gap, mostly an edge of absorption, by 0.7 eV on average, and was usually too wide."}, "notes": ["Whether the gap is direct is judged in the zone of the magnetic cell, which is twice as large as the crystal's primitive cell and folds its bands.", "HSE06 can hold up moments and open a false gap in a compound that is really a metal, as many with one d electron or a mixed valence are.", "The remaining notes are on the crystal's structure and ground state.", "r²SCAN binds monovalent Cu in oxides too weakly against divalent Cu and the metal, by about 0.1 eV for each Cu atom in our test against measurement. So it makes Cu₂O unstable against CuO and Cu, though the real one is stable.", "r²SCAN+U can choose the wrong magnetic order, or give one to a crystal that really has none."], "structure": {"cell": {"a": 4.85, "b": 5.869, "c": 9.883, "beta": 92.54}, "sites": [["Cu", "1a", -0.0053, 0, 0.0025], ["Fe", "1a", 0.3215, 0, 0.5288], ["Fe", "1b", 0.4121, 0.5, 0.0936], ["Fe", "1b", 0.8241, 0.5, 0.5793], ["P", "1a", 0.4637, 0, 0.2045], ["P", "1a", 0.789, 0, 0.7062], ["P", "1b", 0.2559, 0.5, 0.4024], ["P", "1b", 0.9319, 0.5, 0.9061], ["O", "1a", 0.0951, 0, 0.6848], ["O", "1a", 0.1461, 0, 0.1725], ["O", "1a", 0.4927, 0, 0.3591], ["O", "1a", 0.7423, 0, 0.8587], ["O", "1b", 0.1835, 0.5, 0.2526], ["O", "1b", 0.5665, 0.5, 0.4281], ["O", "1b", 0.6283, 0.5, 0.9284], ["O", "1b", 0.9983, 0.5, 0.7576], ["O", "2c", 0.0958, 0.3032, 0.982], ["O", "2c", 0.1169, 0.2975, 0.4783], ["O", "2c", 0.5936, 0.2128, 0.1442], ["O", "2c", 0.632, 0.2015, 0.6338]], "relaxed_in": "r²SCAN+U (U = 2.5 eV on Fe)", "starting_structure": "a calculated one from the Alexandria database"}, "values": {"band_gap_eV": 1.43, "gap_type": "indirect", "least_direct_gap_eV": 1.63, "sizes_of_the_largest_moments_within_atomic_spheres_μB": {"Fe": 4.05, "O": 0.1}}, "ground_state": {"method": "r²SCAN+U", "program": "dft", "energy_above_hull_meV_per_atom": 33, "band_gap_eV": 0.43, "magnetic_order": "antiferromagnetic"}, "run_times": {"this_property": ["HSE06 single point with band energies (48 atoms, 18 k-points, bands at 6 k-points, spin-polarised): 2.7 min on 32 vCPUs (AMD EPYC)."]}}